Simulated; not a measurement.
{"series": "direct exchange between the top two layers, as the cover changes (dopant: Ge; crystal: Si; face: (001)-2×1; strain: strained by −3.0% in its plane)", "what_changes": "the cover", "about": "These values are gathered from the members' own records, and the series may have further members that aren't given here. A pair of members is compared in the methods that have both. The methods disagree on it if two put it in opposite orders, each by more than any stated margin, and it's otherwise too close to tell if one is within that margin. Signs are counted likewise. A percentage is null where the mean size is within the margin. Agreement between methods doesn't show that they're right.", "quantities": [{"quantity": "the barrier from the lowest earlier minimum on the surface to the saddle, in eV", "methods_and_checks": [{"for": ["Cl", "none"], "about": "Plane-wave PAW DFT on slabs in the DFT code, with no zero-point terms. A learned potential proposed the structures, r²SCAN+rVV10 converged them, and any other method is a single point on those. This sort of step hasn't been checked against measurements. Where 17 of our saddles' energies from the gas were set against experiments, mostly for small molecules on silicon and metals, r²SCAN+rVV10 was off by 0.38 eV on average (70% of their mean size), and too low in 16. On the same structures the error was 0.30 eV (55%) in rev-vdW-DF2, 0.28 eV (51%) in RPBE. RPBE has no dispersion term, so can put a state that dispersion binds, as it does a large adsorbed molecule, far too high. The methods' agreement is therefore also counted without it."}, {"for": ["H"], "about": "Plane-wave PAW DFT on slabs in the DFT code, with no zero-point terms. A learned potential proposed the structures, r²SCAN+rVV10 converged them, and any other method is a single point on those. This sort of step hasn't been checked against measurements. Where 17 of our saddles' energies from the gas were set against experiments, mostly for small molecules on silicon and metals, r²SCAN+rVV10 was off by 0.38 eV on average (70% of their mean size), and too low in 16. On the same structures the error was 0.30 eV (55%) in rev-vdW-DF2, 0.28 eV (51%) in RPBE. RPBE has no dispersion term, so can put a state that dispersion binds, as it does a large adsorbed molecule, far too high. The methods' agreement is therefore also counted without it. A value “on a cluster” is a hybrid's on the slab, corrected to the named method on a cluster that is cut from it, and so isn't independent of that hybrid's."}], "members": [{"member": "Cl", "note": "Its own record lists a doubt.", "r²SCAN+rVV10": 3.24, "HSE06-D3(BJ)": 3.46, "rev-vdW-DF2": 2.75, "RPBE": 2.72}, {"member": "H", "r²SCAN+rVV10": 3.37, "HSE06-D3(BJ)": 3.41, "rev-vdW-DF2": 3.0, "RPBE": 2.98, "ωB97M-V on a cluster": 3.59}, {"member": "none", "note": "Its own record lists a doubt. In one of its states a bare dimer is flat, and the methods disagree on what that costs.", "r²SCAN+rVV10": 1.42, "HSE06-D3(BJ)": 1.61, "rev-vdW-DF2": 1.11, "RPBE": 1.09}], "agreement": {"margin": 0.03, "all methods but RPBE and ωB97M-V on a cluster": {"on_each_member's_sign": {"agree": 3, "disagree": 0}, "on_each_pair's_order": {"agree": 2, "disagree": 1}}, "all methods": {"on_each_member's_sign": {"agree": 3, "disagree": 0}, "on_each_pair's_order": {"agree": 2, "disagree": 1}}, "HSE06-D3(BJ) against r²SCAN+rVV10": {"on_each_member's_sign": {"agree": 3, "disagree": 0}, "on_each_pair's_order": {"agree": 2, "disagree": 1}, "mean_difference": 0.15, "mean_absolute_difference_as_percent_of_the_mean_size": 5.6, "mean_absolute_difference_in_changes_between_members_as_percent_of_their_mean_size": 9.2}, "rev-vdW-DF2 against r²SCAN+rVV10": {"on_each_member's_sign": {"agree": 3, "disagree": 0}, "on_each_pair's_order": {"agree": 3, "disagree": 0}, "mean_difference": -0.39, "mean_absolute_difference_as_percent_of_the_mean_size": 14.6, "mean_absolute_difference_in_changes_between_members_as_percent_of_their_mean_size": 9.2}, "RPBE against r²SCAN+rVV10": {"on_each_member's_sign": {"agree": 3, "disagree": 0}, "on_each_pair's_order": {"agree": 3, "disagree": 0}, "mean_difference": -0.413, "mean_absolute_difference_as_percent_of_the_mean_size": 15.4, "mean_absolute_difference_in_changes_between_members_as_percent_of_their_mean_size": 9.7}}}, {"quantity": "the largest rise on the whole way from the reactants to the products, any desorption included, in eV", "methods_and_checks": [{"for": ["Cl", "none"], "about": "Plane-wave PAW DFT on slabs in the DFT code, with no zero-point terms. A learned potential proposed the structures, r²SCAN+rVV10 converged them, and any other method is a single point on those. This sort of step hasn't been checked against measurements. Where 17 of our saddles' energies from the gas were set against experiments, mostly for small molecules on silicon and metals, r²SCAN+rVV10 was off by 0.38 eV on average (70% of their mean size), and too low in 16. On the same structures the error was 0.30 eV (55%) in rev-vdW-DF2, 0.28 eV (51%) in RPBE. RPBE has no dispersion term, so can put a state that dispersion binds, as it does a large adsorbed molecule, far too high. The methods' agreement is therefore also counted without it."}, {"for": ["H"], "about": "Plane-wave PAW DFT on slabs in the DFT code, with no zero-point terms. A learned potential proposed the structures, r²SCAN+rVV10 converged them, and any other method is a single point on those. This sort of step hasn't been checked against measurements. Where 17 of our saddles' energies from the gas were set against experiments, mostly for small molecules on silicon and metals, r²SCAN+rVV10 was off by 0.38 eV on average (70% of their mean size), and too low in 16. On the same structures the error was 0.30 eV (55%) in rev-vdW-DF2, 0.28 eV (51%) in RPBE. RPBE has no dispersion term, so can put a state that dispersion binds, as it does a large adsorbed molecule, far too high. The methods' agreement is therefore also counted without it. A value “on a cluster” is a hybrid's on the slab, corrected to the named method on a cluster that is cut from it, and so isn't independent of that hybrid's."}], "members": [{"member": "Cl", "note": "Its own record lists a doubt.", "r²SCAN+rVV10": 3.24, "HSE06-D3(BJ)": 3.46, "rev-vdW-DF2": 2.75, "RPBE": 2.72}, {"member": "H", "r²SCAN+rVV10": 3.37, "HSE06-D3(BJ)": 3.41, "rev-vdW-DF2": 3.0, "RPBE": 2.98, "ωB97M-V on a cluster": 3.59}, {"member": "none", "note": "Its own record lists a doubt. In one of its states a bare dimer is flat, and the methods disagree on what that costs.", "r²SCAN+rVV10": 1.42, "HSE06-D3(BJ)": 1.61, "rev-vdW-DF2": 1.11, "RPBE": 1.09}], "agreement": {"margin": 0.03, "all methods but RPBE and ωB97M-V on a cluster": {"on_each_member's_sign": {"agree": 3, "disagree": 0}, "on_each_pair's_order": {"agree": 2, "disagree": 1}}, "all methods": {"on_each_member's_sign": {"agree": 3, "disagree": 0}, "on_each_pair's_order": {"agree": 2, "disagree": 1}}, "HSE06-D3(BJ) against r²SCAN+rVV10": {"on_each_member's_sign": {"agree": 3, "disagree": 0}, "on_each_pair's_order": {"agree": 2, "disagree": 1}, "mean_difference": 0.15, "mean_absolute_difference_as_percent_of_the_mean_size": 5.6, "mean_absolute_difference_in_changes_between_members_as_percent_of_their_mean_size": 9.2}, "rev-vdW-DF2 against r²SCAN+rVV10": {"on_each_member's_sign": {"agree": 3, "disagree": 0}, "on_each_pair's_order": {"agree": 3, "disagree": 0}, "mean_difference": -0.39, "mean_absolute_difference_as_percent_of_the_mean_size": 14.6, "mean_absolute_difference_in_changes_between_members_as_percent_of_their_mean_size": 9.2}, "RPBE against r²SCAN+rVV10": {"on_each_member's_sign": {"agree": 3, "disagree": 0}, "on_each_pair's_order": {"agree": 3, "disagree": 0}, "mean_difference": -0.413, "mean_absolute_difference_as_percent_of_the_mean_size": 15.4, "mean_absolute_difference_in_changes_between_members_as_percent_of_their_mean_size": 9.7}}}, {"quantity": "the reaction energy, in eV", "methods_and_checks": [{"for": ["Cl", "none"], "about": "Plane-wave PAW DFT on slabs in the DFT code, with no zero-point terms. A learned potential proposed the structures, r²SCAN+rVV10 converged them, and any other method is a single point on those. This sort of step hasn't been checked against measurements. Where 17 of our saddles' energies from the gas were set against experiments, mostly for small molecules on silicon and metals, r²SCAN+rVV10 was off by 0.38 eV on average (70% of their mean size), and too low in 16. On the same structures the error was 0.30 eV (55%) in rev-vdW-DF2, 0.28 eV (51%) in RPBE. RPBE has no dispersion term, so can put a state that dispersion binds, as it does a large adsorbed molecule, far too high. The methods' agreement is therefore also counted without it."}, {"for": ["H"], "about": "Plane-wave PAW DFT on slabs in the DFT code, with no zero-point terms. A learned potential proposed the structures, r²SCAN+rVV10 converged them, and any other method is a single point on those. This sort of step hasn't been checked against measurements. Where 17 of our saddles' energies from the gas were set against experiments, mostly for small molecules on silicon and metals, r²SCAN+rVV10 was off by 0.38 eV on average (70% of their mean size), and too low in 16. On the same structures the error was 0.30 eV (55%) in rev-vdW-DF2, 0.28 eV (51%) in RPBE. RPBE has no dispersion term, so can put a state that dispersion binds, as it does a large adsorbed molecule, far too high. The methods' agreement is therefore also counted without it. A value “on a cluster” is a hybrid's on the slab, corrected to the named method on a cluster that is cut from it, and so isn't independent of that hybrid's."}], "members": [{"member": "Cl", "note": "Its own record lists a doubt.", "r²SCAN+rVV10": 0.35, "HSE06-D3(BJ)": 0.33, "rev-vdW-DF2": 0.31, "RPBE": 0.28}, {"member": "H", "r²SCAN+rVV10": 0.09, "HSE06-D3(BJ)": 0.08, "rev-vdW-DF2": 0.08, "RPBE": 0.06, "ωB97M-V on a cluster": 0.12}, {"member": "none", "note": "Its own record lists a doubt. In one of its states a bare dimer is flat, and the methods disagree on what that costs.", "r²SCAN+rVV10": -0.37, "HSE06-D3(BJ)": -0.36, "rev-vdW-DF2": -0.41, "RPBE": -0.44}], "agreement": {"margin": 0.03, "all methods but RPBE and ωB97M-V on a cluster": {"on_each_member's_sign": {"agree": 3, "disagree": 0}, "on_each_pair's_order": {"agree": 3, "disagree": 0}}, "all methods": {"on_each_member's_sign": {"agree": 3, "disagree": 0}, "on_each_pair's_order": {"agree": 3, "disagree": 0}}, "HSE06-D3(BJ) against r²SCAN+rVV10": {"on_each_member's_sign": {"agree": 3, "disagree": 0}, "on_each_pair's_order": {"agree": 3, "disagree": 0}, "mean_difference": -0.00667, "mean_absolute_difference_as_percent_of_the_mean_size": 4.9, "mean_absolute_difference_in_changes_between_members_as_percent_of_their_mean_size": 4.2}, "rev-vdW-DF2 against r²SCAN+rVV10": {"on_each_member's_sign": {"agree": 3, "disagree": 0}, "on_each_pair's_order": {"agree": 3, "disagree": 0}, "mean_difference": -0.03, "mean_absolute_difference_as_percent_of_the_mean_size": 11.1, "mean_absolute_difference_in_changes_between_members_as_percent_of_their_mean_size": 4.2}, "RPBE against r²SCAN+rVV10": {"on_each_member's_sign": {"agree": 3, "disagree": 0}, "on_each_pair's_order": {"agree": 3, "disagree": 0}, "mean_difference": -0.0567, "mean_absolute_difference_as_percent_of_the_mean_size": 21.0, "mean_absolute_difference_in_changes_between_members_as_percent_of_their_mean_size": 5.6}}}]}